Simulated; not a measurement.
{"formula": "Co2Si", "space_group": "Pnma", "property": "lattice thermal conductivity", "of": {"temperature_K": 600}, "method": {"name": "the phonons' Boltzmann equation with three-phonon, four-phonon and isotope scattering but none by electrons or spins, and wave-like tunnelling between branches, on forces from r²SCAN", "program": "The DFT code, phono3py 4.13 and FourPhonon 1.3, with our own scripts for the force constants", "known_error": "In our test on six metals, against the lattice's part in published calculations that have the electrons' scattering, three came within 15% and three were about 2 to 4 times too high, and four carbides and nitrides that we checked for their high values were 4 to 9 times too high."}, "notes": ["The conductivity is a mean over directions, for the perfect lattice as it is at 0 K, whether or not that survives to this temperature.", "The force constants were fitted to the forces in 118 randomly displaced supercells, without the long-range forces of Born charges, which need a gap.", "The forces are those of the ferromagnetic state that was calculated, at 0 K. Heat that the spins carry is left out, and so is their scattering of phonons. That scattering would lower the lattice's part, above all where the spins are disordered.", "In r²SCAN the crystal has no gap, or one of under 0.1 eV. Heat that electrons carry, which is most of a good metal's, is left out, and so is their scattering of phonons. In our test, InAs, InSb and black phosphorus, whose calculated gaps are under 0.1 eV, came within 13% of their measured conductivities. Cu, TiC and θ-TaN came within 15% of the lattice's part in published calculations that have that scattering, but W was 4 times as high. Al was about 2 to 3.5 times as high as published even without it. TiN, HfN, TaC and NbC, which were checked for their high values, were 4 to 9 times as high as published lattice parts.", "The strongest bonds set the cubic forces' share, which says little of a loosely held atom.", "The carriers' medians are weighted by the heat that each mode carries, and that of the free path needn't be the product of the other two. These medians follow whichever modes still carry the heat, so more scattering can raise them.", "Branches are counted from the lowest at each wavevector.", "The phonons' mesh has 693 wavevectors, and a listed mode's share of the heat is that of all its equivalent wavevectors together. The modes nearest Γ also stand for the longer waves that the mesh misses, so their shares, and those of the lowest frequencies, depend on the mesh.", "Tunnelling between branches is in the conductivity, and is left out of the shares of the heat and of the medians. Tunnelling isn't calculated again for any figure in grains, with one isotope or without four-phonon scattering.", "The grains' walls are taken to scatter every phonon.", "The heat capacity and the diffusivity too are the vibrations' alone.", "The supercells' electrons are smeared by 0.2 eV, which weakens any anomaly that comes from the Fermi surface.", "Wavevectors q are in the reciprocal axes of the conventional cell.", "The remaining notes are on the crystal's structure and ground state.", "r²SCAN puts the magnetic metals Cr, Fe and Co too low in energy beside many of their compounds, so one that has been made can seem unstable, most of all where that element is among its competing phases.", "r²SCAN can give a metal moments that are too large, or that the real one lacks, and can choose the wrong order."], "caution": "The crystal's structure or ground state is in some doubt; see the notes after the results.", "structure": {"cell": {"a": 4.853, "b": 3.705, "c": 6.966}, "sites": [["Co", "4c", 0.0353, 0.25, 0.2211], ["Co", "4c", 0.1726, 0.25, 0.5633], ["Si", "4c", 0.201, 0.25, 0.8961]], "relaxed_in": "r²SCAN", "starting_structure": "a measured one from the Crystallography Open Database"}, "values": {"conductivity_W_per_m_K": 4.5, "conductivity_by_axis_W_per_m_K": {"a": 3.5, "b": 5.2, "c": 4.7}, "isotopically_pure_conductivity_W_per_m_K": 4.5, "conductivity_in_100_nm_grains_W_per_m_K": 3.7, "lattice_thermal_diffusivity_mm2_per_s": 1.2, "isochoric_heat_capacity_MJ_per_m3_K": 3.83, "heat_carriers": {"median_free_path_nm": 11, "median_speed_km_per_s": 3.3, "median_lifetime_ps": 2.7, "percent_of_heat_capacity_that_carries_half_the_heat": 1.1}, "frequency_below_which_heat_is_carried_cm-1": {"50%": 98, "90%": 238}, "percent_of_heat_by_frequency_cm-1": {"0 to 50": 18, "50 to 100": 33, "100 to 150": 22, "150 to 200": 11, "200 to 250": 10, "250 to 300": 7, "over 300": 1}, "percent_of_heat_by_branch": {"1": 17, "2": 18, "3": 26, "4": 8, "5": 5, "6": 2, "7 to 36": 24}, "modes_that_carry_the_most_heat": [{"branch": 3, "at": "q = (0, 1/11, 0)", "equivalent_wavevectors": 2, "frequency_cm-1": 59, "speed_km_per_s": 7.0, "lifetime_ps": 16, "percent_of_heat": 4.0}, {"branch": 3, "at": "q = (0, 1/11, 1/7)", "equivalent_wavevectors": 4, "frequency_cm-1": 78, "speed_km_per_s": 7.1, "lifetime_ps": 9.2, "percent_of_heat": 3.5}, {"branch": 3, "at": "q = (1/9, 1/11, 1/7)", "equivalent_wavevectors": 8, "frequency_cm-1": 90, "speed_km_per_s": 6.6, "lifetime_ps": 5.7, "percent_of_heat": 3.4}, {"branch": 3, "at": "q = (0, 0, 1/7)", "equivalent_wavevectors": 2, "frequency_cm-1": 49, "speed_km_per_s": 7.0, "lifetime_ps": 14, "percent_of_heat": 2.6}, {"branch": 3, "at": "q = (1/9, 1/11, 0)", "equivalent_wavevectors": 4, "frequency_cm-1": 77, "speed_km_per_s": 6.7, "lifetime_ps": 7.1, "percent_of_heat": 2.5}, {"branch": 3, "at": "q = (1/9, 0, 1/7)", "equivalent_wavevectors": 4, "frequency_cm-1": 66, "speed_km_per_s": 6.2, "lifetime_ps": 6.4, "percent_of_heat": 1.8}, {"branch": 3, "at": "q = (1/9, 0, 0)", "equivalent_wavevectors": 2, "frequency_cm-1": 49, "speed_km_per_s": 6.2, "lifetime_ps": 9.3, "percent_of_heat": 1.6}, {"branch": 2, "at": "q = (1/9, 0, 1/7)", "equivalent_wavevectors": 4, "frequency_cm-1": 42, "speed_km_per_s": 4.0, "lifetime_ps": 12, "percent_of_heat": 1.4}], "heat_capacity_weighted_anharmonic_linewidth_percent_of_frequency": 3.0, "cubic_forces_at_classical_thermal_displacements_percent_of_harmonic": 23, "four_phonon_percent_of_heat_carrying_phonons_scattering": 9, "tunnelling_percent_of_conductivity": 11}, "ground_state": {"method": "r²SCAN", "program": "dft", "energy_above_hull_meV_per_atom": 4, "magnetic_order": "ferromagnetic"}, "notes_on_the_results": {"notes": ["The conductivity would be 9% higher without four-phonon scattering, and unchanged in the relaxation-time approximation.", "Our own correction for the longest sound waves, which phono3py's mesh samples poorly, gives 11% of the conductivity.", "A separate calculation of its harmonic spectrum, by frozen waves, found no imaginary mode at its own wavevectors.", "The remaining notes are on the crystal's structure and ground state.", "Learned potentials relaxed some other structures of this formula and put them higher, and DFT didn't calculate them, so one may still be lower."]}, "run_times": {"this_property": ["Drawing of randomly displaced supercells: 2 s on 4 vCPUs (AMD EPYC).", "r²SCAN single point, 122 runs (spin-polarised): from 33 s (36 atoms, 48 k-points) to 3.2 min (60 atoms, 4×4×4 k-mesh) on 16 vCPUs (AMD EPYC), summing to 2.6 h.", "phono3py and FourPhonon, phonon Boltzmann transport with three-phonon scattering and randomly sampled four-phonon processes, after a fit of force constants to given forces (12 atoms, 693 three-phonon q-points): 3.9 min on 16 vCPUs (AMD EPYC).", "Together these used 42 vCPU-hours."]}}